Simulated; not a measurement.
{"formula": "CH8BLiN2O", "space_group": "C2/c", "property": "band gap under pressure", "method": {"name": "r²SCAN+rVV10, from cells of slightly less and more volume with the shape and atoms relaxed, at 0 K", "program": "dft", "known_error": "In our tests of r²SCAN on nine mostly stiff crystals without moments, the gap's dE/d ln V was on average 1.0 eV from the measured one and its dE/dP 7 meV per GPa, though a soft crystal's error per GPa can be many times that."}, "notes": ["Its molecules, chains or layers are only weakly bound to one another, so the modulus, and any slope per GPa, is rough.", "The remaining notes are on the crystal's structure and ground state.", "The gap in r²SCAN+rVV10 is typically 20 to 30% too narrow, by our tests."], "values": {"gap_slope_with_pressure_meV_per_GPa": -153, "gap_slope_with_log_volume_eV": 1.94, "least_direct_gap_slope_with_log_volume_eV": 2.24, "hydrostatic_bulk_modulus_GPa": 12.7}, "structure": {"cell": {"a": 14.417, "b": 5.739, "c": 13.198, "beta": 119.12}, "sites": [["Li", "4e", 0, 0.2176, 0.25], ["Li", "4e", 0, 0.7491, 0.25], ["B", "8f", 0.1364, 0.4756, 0.3779], ["C", "8f", 0.103, -0.0057, 0.6343], ["O", "8f", 0.0437, 0.0145, 0.6788], ["N", "8f", 0.1204, 0.1746, 0.5811], ["N", "8f", 0.1501, 0.2111, 0.1377], ["H", "8f", 0.0512, 0.5007, 0.3769], ["H", "8f", 0.0727, 0.3147, 0.5618], ["H", "8f", 0.1362, 0.4131, 0.7985], ["H", "8f", 0.1491, 0.2697, 0.3648], ["H", "8f", 0.1585, 0.3235, 0.2005], ["H", "8f", 0.1647, 0.1592, 0.5412], ["H", "8f", 0.2083, 0.4592, 0.9704], ["H", "8f", 0.2054, 0.2177, 0.1115]], "relaxed_in": "r²SCAN+rVV10", "starting_structure": "a calculated one from the Materials Cloud three-dimensional crystals database, as copied in the data set Massive Atomic Diversity"}, "ground_state": {"method": "r²SCAN+rVV10", "program": "dft", "energy_above_hull_meV_per_atom": 270, "band_gap_eV": 6.06, "magnetic_order": "none"}, "notes_on_the_results": {"notes": ["With 2% less and more volume (steps of 0.02 in ln V), and the shape and atoms relaxed, the pressure changes by +0.27 and −0.23 GPa, which is a bulk modulus of 12.7 GPa. Each 1% of volume changes a by 0.16%, b by 0.26% and c by 0.28%, and the angles too.", "The r²SCAN+rVV10 gap changes by −40 meV when squeezed and by +38 meV when stretched, so dE/d ln V is 1.94 eV and dE/dP is −153.4 meV per GPa.", "The least direct gap changes by −46 meV when squeezed and by +44 meV when stretched, so its dE/d ln V is 2.24 eV and its dE/dP is −177.0 meV per GPa."]}, "run_times": {"this_property": ["r²SCAN+rVV10 relaxation in a fixed cell, 9 runs (56 atoms, 100 k-points): from 19 s (3 steps) to 87 s (7 steps) on 16 vCPUs (AMD EPYC), summing to 5.2 min.", "r²SCAN+rVV10 single point with band energies, 3 runs (56 atoms, 24 k-points): from 8 s (bands at 30 k-points) to 11 s (bands at 35 k-points) on 16 vCPUs (AMD EPYC), summing to 29 s.", "Together these used 92 vCPU-minutes."]}}